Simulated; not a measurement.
{"formula": "Pt2GaSb", "space_group": "P-6m2", "property": "optical response and colour of a metal", "method": {"name": "r²SCAN", "program": "dft", "known_error": "In our tests on 21 metals, its reflectance near 633 nm missed the measured one by 4 percentage points in the median, but by 19 to 28 in copper, TiN and AuAl₂, and in an earlier test by 38 in VN."}, "notes": ["The spectrum is that of independent particles, without local fields or spin–orbit coupling. The free electrons' damping isn't calculated, but taken as 0.1 eV. The transitions between bands are smeared by 0.1 eV, and their lifetimes, which would smooth peaks and dips, are left out.", "A reflectance is a flat surface's at normal incidence, and the colour is that of its mirror reflection in daylight. They and ε are means over polarisations. The film is free-standing and has that mean ε, and the sunlight is AM1.5G. The sphere is far smaller than the wavelength, and a value for a range is a mean over photon energy.", "The lowest plasmon is taken as the first energy at which ε₁ rises through zero with an ε₂ under 2, or under 5 if that zero is sharp. The strongest peak of energy loss can lie far higher. Over 8 eV ε₁ often grazes zero, so the plasmon can be many eV wide, and another zero could have counted. Its energy hasn't been tested against measurement."], "values": {"unscreened_plasma_energy_of_free_electrons_eV": 6.96, "least_unscreened_plasma_energy_over_polarisations_eV": 5.46, "polarisation_of_plasmon_and_onset": "across c", "lowest_plasmon_eV": 15.58, "interband_onset_eV": null, "reflectance_percent": {"450 nm": 57, "550 nm": 55, "633 nm": 57, "650 nm": 56}, "permittivity_at_633_nm": {"ε1": -7.5, "ε2": 14}, "interband_ε2": {"0.5 eV": 11, "0.75 eV": 18, "1 eV": 18, "1.25 eV": 19, "1.5 eV": 21, "2 eV": 13, "3 eV": 9.9, "5 eV": 9.5}, "plasmonic_quality_−ε1/ε2_at_633_nm": 0.54, "colour_CIELAB": {"L*": 79, "a*": 1, "b*": 0, "C*": 1}, "sunlight_absorbed_by_an_opaque_piece_percent": 36, "daylight_through_a_10_nm_film_percent": 32, "width_of_hyperbolic_range_eV": 0.0, "absorption_of_a_small_sphere_in_water_um2_per_um3": {"400 to 700 nm": 17, "700 to 1350 nm": 7.5}, "mean_interband_ε2_from_800_to_2500_nm": 18}, "structure": {"cell": {"a": 4.009, "c": 5.421}, "sites": [["Pt", "2g", 0, 0, 0.2436], ["Ga", "1c", "1/3", "2/3", 0], ["Sb", "1f", "2/3", "1/3", 0.5]], "relaxed_in": "r²SCAN", "starting_structure": "a calculated one, made by putting other elements into a structure from the Materials Project or the Crystallography Open Database and relaxing it with the learned potential PET-OMat"}, "ground_state": {"method": "r²SCAN", "program": "dft", "energy_above_hull_meV_per_atom": 42, "magnetic_order": "none"}, "notes_on_the_results": {"notes": ["The free electrons' plasma energy is 6.96 eV (7.6 across c and 5.5 along c). The plasmon is given for light polarised across c, where the crystal conducts best. That polarisation's ε₁ first rises through zero at 5.29 eV, but with an ε₂ of 6.2 that is too damped to count as a plasmon. The lowest zero that is sharp, or has little loss, is the plasmon at 15.58 eV. By axis, the lowest plasmons are: none under 8 eV (a zero at 5.29 eV is too damped) across c and 1.62 eV along c.", "Up to 8 eV, the mean ε₂ of the transitions between bands has local peaks of 21 at 1.6 eV and 11 at 4.3 eV. For light polarised across c, the ε₂ of the transitions between bands is already over 1 at 0.3 eV, the lowest energy that is looked at, so no onset is given. A clear window, in which it stays under 1 just above the plasmon, is looked for only where the plasmon lies under 5 eV.", "At 633 nm, by axis, ε is −15 + 18i across c and 7.3 + 5.4i along c. Depending on the polarisation, it reflects 71% across c and 28% along c, a contrast of 43 points.", "Between 0.5 and 5 eV, a small sphere of it in water absorbs with its most prominent peak at 1.51 eV, where its cross-section for each volume is 17 μm² per μm³ and ε is −3.3 + 4.0i for the polarisation that absorbs most. By 5 eV that cross-section has risen further, to 60. The sphere's plasmon needs ε₁ near −3.5 and a small ε₂.", "From 1.63 eV to 5.05 eV, ε₁ is negative for one polarisation and positive for another, and that is the widest of several such stretches. But to count as hyperbolic it has to be larger in size than ε₂ in both, and no such range is 0.05 eV wide. Within that stretch it comes nearest at 1.92 eV, where ε is −16 + 19i across c and 6.5 + 5.0i along c."]}, "run_times": {"this_property": ["r²SCAN single point with independent-particle optics (4 atoms, 968 k-points, 67 bands, k·p interpolation between the k-points): 50 s on 4 vCPUs (AMD EPYC)."]}}